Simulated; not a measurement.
{"fragment": "SiI", "formula": "SiI", "covered_by": "Si*, 24 in the cell, or 17.7 a nm²", "face": "Mo₃Si(110)", "about": "Part of a network of reactions for the thermal atomic layer deposition of Mo3Si on itself. The slab was cut from the crystal at rev-vdW-DF2's lattice (a = 4.891 Å), and is 6.7 Å thick, with its lowest 44% of atoms held and Si outermost. In rev-vdW-DF2 it had the lowest surface energy of 15 endings of 5 low-index faces that aren't polar, each in its smallest cell, at chemical potentials midway between those of the film's equilibria with its two neighbouring solids. In rev-vdW-DF2's tests of this slab with Cl, CO and an adatom, a finer k-mesh than the energies' moved an energy of adsorption by up to 0.008 eV (0.5%), a wider cell (where the site was the same) by 0.005 eV (0.3%), and more held layers by 0.05 eV (3.1%), where the percentages are of those energies' mean size.", "method": "Plane-wave PAW DFT in our DFT code. rev-vdW-DF2 made the structures and vibrations, from starts that learned potentials proposed, and r²SCAN+rVV10, optB88-vdW and RPBE are single points on those structures. optB88-vdW is close kin to rev-vdW-DF2, so their agreement shows little. RPBE has no dispersion, so it binds large fragments too weakly, to the slab and to each other. A star marks what is adsorbed. Energies are electronic, with no zero-point energy unless they say so. PET-MAD ran with D3 dispersion. The slab is Mo48Si24, with its lowest 32 atoms held, in a cell of 1.35 nm² by 25 Å, with a dipole correction. Its k-mesh is 2×2 shifted for structures and 3×3 shifted for energies, which are extrapolated from a Gaussian smearing of 0.2 eV. Each energy had a search for lower electronic states. rev-vdW-DF2's also tested for a magnet, and the other methods have spin only where it found one. In a bond or a structure the slab's atoms are marked (s) and the layer's (l), and z is from the slab's highest atom under the layer alone. Atoms count as bonded within 1.22 times the sum of their covalent radii plus 0.1 Å, and hollows of different stacking aren't told apart. Wavenumbers are with the slab held still, so by the reduced mass the stretch of a bond to one of its atoms is too low, by up to about half where that atom is much the lighter. The layer is held still too, so the stretch of a heavy atom's bond to one of its light atoms can be several times too low. The layer serves as the surface. Its atoms stay near their places in the lowest arrangement found in which all touch the slab, and none of the slab's moves by over about 1.8 Å. Each energy is taken against that layer alone. Whatever the equation names is added to the whole layer. Whether such a layer would form, or last at a process's temperature, isn't tested here.", "the_layer_alone_in_rev-vdW-DF2": {"copies_by_their_bonds": {"Si to 1 Si": 7, "Si to 3 Mo and 2 Si": 5, "Si to 2 Mo and 2 Si": 4, "Si to 1 Mo": 3, "Si to 2 Mo and 1 Si": 2, "Si to 3 Mo and 1 Si": 2, "Si to 3 Mo and 3 Si": 1}, "contacts_of_bonding_length_between_copies": {"Si–Si": 40}}, "known_errors": ["Against 9 binding energies of H, O and small molecules on Ru, Rh and Ir, derived from measurements, the mean absolute error was 0.33 eV (29% of the mean size) in rev-vdW-DF2, 0.49 (43%) in r²SCAN+rVV10, 0.33 (29%) in optB88-vdW and 0.29 (25%) in RPBE. In rev-vdW-DF2, all of them were too strong. RPBE's error is mostly that of NH₃ and two alkanes, which it binds too weakly or not at all. In rev-vdW-DF2, 7 differences between them of over 0.2 eV (0.61 on average) were 25% off, and 100% had the right sign. So rev-vdW-DF2 missed our pass mark (0.2 eV and 25%, with differences under 50% off and 85% right in sign). Trends between faces are barely tested. No measured case had a halogen, a precursor or a large ligand, or was on Mo or a compound.", "That check is of clean faces. Among spectators only two values were checked, water's binding among O on Ru and CO's barrier to burning among O on Rh (with 0.44 of a layer, against the measured 0.5), and the mean absolute error was 0.18 eV (20% of the mean size) in rev-vdW-DF2, 0.33 (37%) in r²SCAN+rVV10, 0.18 (21%) in optB88-vdW and 0.27 (30%) in RPBE. These are too few for a pass.", "A lower arrangement may exist. A fragment that is no step's reactant has seldom had such a start.", "Of 161 random states and tops on covered faces, a search twice as long from another seed found one lower by over 0.1 eV for 29 (18%), by 1.12 eV at most, and only a higher one for 25. It found one for 1 of the 2 that had none.", "In 14 random cases with no spin in the narrower cells, VASP's r²SCAN+rVV10 gave the saddles' heights over their two ends within 0.008 eV of this program's on average (1.0% of their mean size), and 0.04 eV at worst."], "search": "The learned potential PET-MAD relaxed 40 starts, and then 16 changes to the lowest. Another learned potential relaxed the lowest again, with more starts. DFT relaxed 3 of the proposed structures.", "reaction": "SiH4(g) + HI(g) → SiI* + 2.5 H2(g)", "its_energy_eV": {"covered": {"rev-vdW-DF2": -1.53, "r²SCAN+rVV10": -1.68, "optB88-vdW": -1.5, "RPBE": -1.14, "range": "0.54 eV, 37% of their mean size (0.18 eV without RPBE)", "signs": "agree"}, "clean": {"rev-vdW-DF2": -1.6, "r²SCAN+rVV10": -1.62, "optB88-vdW": -1.51, "RPBE": -1.17}}, "rise_from_the_clean_face_eV": {"rev-vdW-DF2": 0.07, "r²SCAN+rVV10": -0.06, "optB88-vdW": 0.02, "RPBE": 0.03, "range": "0.13 eV, of values near zero (0.13 eV without RPBE)", "signs": "differ"}, "in_rev-vdW-DF2": {"bonded": "Si to 3 Si", "bonded_on_the_clean_face": "Si to 2 Mo and 2 Si", "bonds_to_the_slab_Å": {"Si1–Si(l)": [2.4, 2.42, 2.42]}, "own_bonds_Å": {"Si1–I2": 2.49}, "bader_charge_e": -0.02, "bader_charges_e": {"Si1": 0.44, "I2": -0.47}, "work_function_eV": {"the_layer_alone": 4.65, "with_it": 4.67}, "wavenumbers_cm-1": "24 28 86 273 313 360", "structure_Å": "Si1 0.00 0.00 3.61; I2 -0.18 0.20 6.09; Si(l) 0.13 2.08 2.40; Si(l) -2.07 -0.60 2.52; Si(l) 1.86 -1.32 2.86"}, "notes_on_the_results": {"doubts": ["SiI* moves an atom of the slab or the layer by 1.34 Å, so it doesn't simply lie on the face as that was cut."]}, "run_times": ["a search for a fragment's layers with the learned potential PET-MAD (104 atoms): 2,033 s on 16 vCPUs (AMD EPYC).", "anneals by molecular dynamics, and relaxations with a learned potential, and not DFT (96 atoms): 96 s on one shared H100.", "relaxations with a learned potential, and not DFT, 2 runs (96 to 98 atoms): 3 to 5 s each on one shared H100.", "rev-vdW-DF2 relaxation of a slab in our DFT code, 8 runs (96 to 98 atoms): 75 to 351 s each on 16 vCPUs (AMD EPYC, Intel Xeon).", "rev-vdW-DF2 single point on a slab in our DFT code, with a search for lower electronic states, 4 runs (96 to 98 atoms): 51 to 782 s each on 16 vCPUs (AMD EPYC, Intel Xeon).", "a search for a fragment's poses with the learned potential PET-MAD (98 atoms): 251 s on 16 vCPUs (AMD EPYC).", "r²SCAN+rVV10 single point on a slab in our DFT code, with a search for lower electronic states, 2 runs (96 to 98 atoms): 183 to 280 s each on 16 vCPUs (AMD EPYC).", "optB88-vdW single point on a slab in our DFT code, with a search for lower electronic states, 2 runs (96 to 98 atoms): 54 to 88 s each on 16 vCPUs (AMD EPYC).", "RPBE single point on a slab in our DFT code, with a search for lower electronic states, 2 runs (96 to 98 atoms): 51 to 63 s each on 16 vCPUs (AMD EPYC, Intel Xeon).", "rev-vdW-DF2 force constants of an adsorbate by finite differences in our DFT code (98 atoms): 235 s on 16 vCPUs (Intel Xeon)."]}